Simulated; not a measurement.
{"formula": "Rh2HfSn", "space_group": "I4/mmm", "property": "plasma frequency and Fermi velocity", "method": {"name": "r²SCAN", "program": "The DFT code and BoltzTraP2 26.3.1", "known_error": "In our tests on 28 metals, its plasma frequencies missed the measured ones by 13% in the median and were mostly too high, most of all in the magnets Fe and FeSn, at 1.7 and 2.6 times the measured."}, "notes": ["BoltzTraP2 interpolated the bands from 1881 irreducible k-points. The sums over the Fermi surface are at 300 K, without spin–orbit coupling. The plasma frequency is Drude's, unscreened. All electrons are taken to have one mean free path λ, which isn't calculated. Correlations that make electrons heavier are left out."], "values": {"plasma_frequency_eV": 2.84, "rms_fermi_velocity_1e5_m_per_s": 4.19, "resistivity_times_mean_free_path_1e-16_ohm_m2": 28.0, "lowest_plasma_frequency_eV": 2.03, "highest_plasma_frequency_eV": 3.99, "resistivity_times_mean_free_path_along_best_axis_1e-16_ohm_m2": 16.8, "resistivity_times_mean_free_path_along_worst_axis_1e-16_ohm_m2": 42.0}, "structure": {"cell": {"a": 4.247, "c": 7.399}, "sites": [["Rh", "4d", 0, 0.5, 0.25], ["Hf", "2a", 0, 0, 0], ["Sn", "2b", 0, 0, 0.5]], "relaxed_in": "r²SCAN", "starting_structure": "a calculated one from the Open Quantum Materials Database"}, "ground_state": {"method": "r²SCAN", "program": "dft", "energy_above_hull_meV_per_atom": 3, "magnetic_order": "none"}, "notes_on_the_results": {"notes": ["The plasma frequency is 2.03 eV in the ab plane and 3.99 along c, with a root mean square of 2.84. On their own k-mesh, these sums have 0.29 states per eV and atom at the Fermi level.", "The resistivity times λ is 42.0 × 10⁻¹⁶ Ω m² in the ab plane and 16.8 along c, with a harmonic mean of 28.0."]}, "run_times": {"this_property": ["r²SCAN single point with band energies, 6 runs (4 atoms, 9×9×9 k-mesh): from 9 s (bands at 105 k-points) to 15 s (bands at 657 k-points) on 4 vCPUs (AMD EPYC), summing to 76 s.", "r²SCAN single point with band energies (4 atoms, 9×9×9 k-mesh, bands at 1,881 k-points): 11 s on 16 vCPUs (AMD EPYC).", "BoltzTraP2, band interpolation and Boltzmann transport, 4 runs (4 atoms, 5 bands): from 5 s (105 irreducible k-points) to 30 s (1,881 irreducible k-points) on 4 vCPUs (AMD EPYC), summing to 51 s.", "Together these used 11 vCPU-minutes."]}}